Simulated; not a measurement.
{"formula": "TmAu", "space_group": "Pm-3m", "property": "relaxed structure and ground state", "method": {"name": "MS2", "program": "VASP 6.6.1", "in_general": "The crystal is relaxed with density functional theory in VASP, a plane-wave PAW code, using MS2, a meta-GGA functional, with spin. DFT starts from a learned potential's guess (PET-MAD or PET-OMat) where that lies near the starting structure, and from the starting structure too where the guess goes far. A few collinear magnetic orders are tried wherever a moment survives, and the relaxation keeps the starting symmetry unless such an order lowers it. All this is at 0 K, for perfectly ordered crystals, without zero-point energy, spin–orbit coupling, a Hubbard U or long-range dispersion forces. VASP gives the energies, forces and stresses, and our own optimiser moves the atoms and the cell, with the stress corrected for the finite cutoff. In our tests, runs on one structure settled in states up to 0.17 eV per atom apart, and volumes were up to 8% too small.", "caveats": ["Holding 4f in the core can leave false steps in formation energy against La and Lu, which keep it in the valence. We haven't measured them in MS2. A frozen 4f shell overstates the lanthanides' contraction. In our r²SCAN tests against measured cells, insulators' volumes were typically 2% too large with Pr or Nd and 1 to 2% too small with Dy to Tm, against 0.5% too large with Y, La or Lu.", "Our PAW files hold the 4f electrons of Tm in the core, as those of a trivalent ion, so its 4f moments and levels are left out unless a method treats that shell by name."]}, "notes": ["Tm is calculated as trivalent, with its 4f electrons held in the core, so their moment and levels are left out.", "Holding 4f in the core can leave false steps in formation energy against La and Lu, which keep it in the valence. We haven't measured them in MS2. A frozen 4f shell overstates the lanthanides' contraction. In our r²SCAN tests against measured cells, insulators' volumes were typically 2% too large with Pr or Nd and 1 to 2% too small with Dy to Tm, against 0.5% too large with Y, La or Lu."], "values": {"volume_Å3_per_atom": 21.38, "density_g_per_cm3": 14.21, "formation_energy_eV_per_atom": -0.874, "band_gap_eV": 0.0, "magnetic_order_without_4f_moments": "none"}, "structure": {"cell": {"a": 3.497}, "sites": [["Tm", "1a", 0, 0, 0], ["Au", "1b", 0.5, 0.5, 0.5]], "relaxed_in": "MS2", "starting_structure": "a measured one from the Crystallography Open Database", "before_relaxation": {"space_group": "Pm-3m", "cell": {"a": 3.52}, "sites": [["Tm", "1a", 0, 0, 0], ["Au", "1b", 0.5, 0.5, 0.5]]}}, "measured": ["Measured at an unlisted temperature: a = 3.520 Å (McMasters et al., Journal of the Less Common Metals, 1971; COD 1510316). The relaxed volume is 1.9% smaller."], "notes_on_the_results": {"notes": ["Relaxed TmAu: space group Pm-3m, 2 atoms in the primitive cell, 21.38 Å³ per atom, 14.21 g/cm³", "Neighbours: Tm has 8 Au at 3.03 Å and 6 Tm at 3.50 Å. Au has 8 Tm at 3.03 Å and 6 Au at 3.50 Å.", "Formation energy: −0.874 eV per atom, from hcp Tm (space group P6_3/mmc) and fcc Au (space group Fm-3m).", "Magnetism: no moments. No lower state came from starting with parallel or opposed spins. Tm's 4f moment is left out, since its 4f electrons are held in the core.", "Band gap (MS2): none, so it is a metal. The density of states at the Fermi level, averaged over about 0.1 eV, is 0.45 per eV per atom."]}, "run_times": {"this_calculation": ["VASP, MS2 single point, 7 runs (light settings): from 18 s (2 atoms, 11×11×11 k-mesh) to 1.9 min (4 atoms, 512 k-points, spin-polarised) on 4 vCPUs, summing to 6.1 min.", "The learned potential PET-OMat, finite-difference Hessian to precondition DFT's relaxation, 2 runs (2 atoms): 7 s each on 4 vCPUs.", "VASP, MS2 relaxation, 2 runs (2 atoms, 3 steps): 83 s (11×11×11 k-mesh) and 84 s (2,916 k-points) on 4 vCPUs (AMD EPYC).", "VASP, MS2 single point with band energies (2 atoms, 11×11×11 k-mesh, bands at 118 k-points): 49 s on 4 vCPUs (AMD EPYC).", "Together these used 40 vCPU-minutes."]}}